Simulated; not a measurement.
{"formula": "Na2ZnRhF7", "space_group": "Imma", "property": "orbital make-up of the electronic states", "method": {"name": "r²SCAN, with Löwdin's projections of the states", "program": "our DFT code", "known_error": "In our tests on 61 crystals, our DFT code and VASP agreed within 0.05 eV on a centre and 1 point on a share nine times in ten, but another choice of orbitals often changes a share by 10 to 60% of itself, and typically moves a centre by 0.1 eV, or by 0.3 for an early metal's d and 0.7 for a metal's p."}, "notes": ["Our DFT code projects the states on free atoms' orbitals, made orthogonal by Löwdin's method, and our own script averages over energy, so counts and shares are approximate.", "A shell's centre is the mean energy of the middle 80% of its filled states, over all its element's atoms, and its marks are the means around their 10% and 90% points. Its count includes its share of the bonds, so a formally empty shell has one too.", "What a shell has below the lowest energy that is counted, as in the 2s bands of N, O and F, is left out, so its count can be short.", "In our tests against measurement (in arXiv:1505.05245 and arXiv:2007.11150), r²SCAN put the d states of Zn and Cd 1.6 to 3.2 eV too high.", "Energies are from the valence-band top, and states are counted down to −12 eV, or −17 for Zn 3d. A shell may have gaps between its marks, so its centre is a mean and needn't be a level. Weight in a distant band can pull a mark far out, and the centre too.", "The shares of the highest filled and the lowest empty state are means over any states that are degenerate with them. Those within 0.3 eV can differ, since a flatter band nearby can outweigh that state.", "The rest of the states lies in shells that aren't named, such as most elements' outer s, or in no orbital, as between the atoms. Most metals' empty p shells aren't projected on, so their neighbours' counts and shares take in part of that weight.", "The remaining notes are on the crystal's structure and ground state.", "In our tests on compounds of Rh, Ir, Pd, Pt or Au with oxygen or a halogen, the gap in r²SCAN was typically 30 to 50% narrower than HSE06's, which may itself be too wide."], "structure": {"cell": {"a": 7.254, "b": 10.374, "c": 7.426}, "sites": [["Na", "4a", 0, 0, 0], ["Na", "4c", 0.25, 0.25, 0.25], ["Zn", "4d", 0.25, 0.25, 0.75], ["Rh", "4b", 0, 0, 0.5], ["F", "4e", 0, 0.25, 0.8449], ["F", "8h", 0, 0.095, 0.2662], ["F", "16j", 0.2084, 0.1168, 0.5549]], "relaxed_in": "r²SCAN", "starting_structure": "a calculated one from the Open Quantum Materials Database"}, "values": {"filled_shells": {"Zn 3d": {"electrons_per_atom": 9.9, "centre_eV": -4.17, "lower_mark_eV": -6.1, "upper_mark_eV": -2.1}, "Rh 4d": {"electrons_per_atom": 7.1, "centre_eV": -1.72, "lower_mark_eV": -6.1, "upper_mark_eV": -0.1}, "F 2p": {"electrons_per_atom": 5.7, "centre_eV": -4.23, "lower_mark_eV": -6.2, "upper_mark_eV": -2.5}}, "shares_within_0.3_eV_of_the_valence_band_top_percent": {"Rh 4d": 75, "F 2p": 23, "Zn 3d": 1, "the rest": 2}, "shares_within_0.3_eV_of_the_conduction_band_bottom_percent": {"Rh 4d": 66, "F 2p": 26, "the rest": 7}, "shares_of_the_highest_filled_state_percent": {"Rh 4d": 71, "F 2p": 27, "Zn 3d": 1, "the rest": 1}, "shares_of_the_lowest_empty_state_percent": {"Rh 4d": 66, "F 2p": 23, "the rest": 11}}, "ground_state": {"method": "r²SCAN", "program": "our DFT code", "energy_above_hull_meV_per_atom": 0, "magnetic_order": "none"}, "run_times": {"this_property": ["Our DFT code, r²SCAN single point with density of states (22 atoms, 5×5×5 k-mesh, 10×10×10 k-mesh for the density of states): 55 s on 16 vCPUs (Intel Xeon)."]}}